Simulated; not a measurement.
{"formula": "BaGaGeH", "space_group": "P3m1", "property": "Raman spectrum", "method": {"name": "harmonic modes at Γ, from force constants, Born charges and Raman tensors by perturbation theory in r²SCAN, with Placzek's formula for a powder's areas at 532 nm and 300 K, off resonance", "program": "The DFT code, with our own scripts for the modes, their symmetries and their areas", "known_error": "In our tests on 40 insulators, half of 110 measured Raman lines were met within 1.4%, and nine in ten within 7%."}, "notes": ["Strongest means of largest area. Widths aren't calculated, and a narrow line may stand taller.", "Only a few kinds of bond are examined in naming a mode's motion, so it may also stretch others.", "Stability away from Γ wasn't calculated."], "caution": "Some of these results are doubtful; see the notes after them.", "values": {"lines_allowed_by_symmetry": 6, "strongest_line_cm-1": null, "strongest_line_percent_of_area": null, "strongest_line_efficiency_1e-9_per_cm_per_sr": null, "total_efficiency_1e-9_per_cm_per_sr": null, "lines": [{"frequency_cm-1": 101, "symmetry": "E", "area_percent_of_strongest": null, "kinetic_energy_and_motion": "Ba 51%, Ga 25%, Ge 25%"}, {"frequency_cm-1": 110, "symmetry": "A1", "area_percent_of_strongest": null, "kinetic_energy_and_motion": "Ba 47%, Ge 45%"}, {"frequency_cm-1": 151, "symmetry": "A1", "area_percent_of_strongest": null, "kinetic_energy_and_motion": "Ga 67%, Ge 29%; shifts GaH groups"}, {"frequency_cm-1": 231, "symmetry": "E", "area_percent_of_strongest": null, "kinetic_energy_and_motion": "Ga 51%, Ge 49%; stretches Ga–Ge"}, {"frequency_cm-1": 863, "symmetry": "E", "area_percent_of_strongest": null, "kinetic_energy_and_motion": "H 100%; turns GaH groups"}, {"frequency_cm-1": 1206, "symmetry": "A1", "area_percent_of_strongest": null, "kinetic_energy_and_motion": "H 99%; stretches Ga–H"}], "optical_modes_by_where_symmetry_allows_them": {"Raman and infrared": "3A1 + 3E"}, "mean_electronic_permittivity": 15.55}, "structure": {"cell": {"a": 4.326, "c": 5.252}, "sites": [["Ba", "1a", 0, 0, 0], ["Ga", "1b", "1/3", "2/3", 0.4523], ["Ge", "1c", "2/3", "1/3", 0.5525], ["H", "1b", "1/3", "2/3", 0.1246]], "relaxed_in": "r²SCAN", "starting_structure": "a calculated one from the Materials Project"}, "ground_state": {"method": "r²SCAN", "program": "dft", "energy_above_hull_meV_per_atom": 0, "magnetic_order": "none"}, "notes_on_the_results": {"notes": ["In r²SCAN the least direct gap is only 0.57 eV, under our limit of 0.7 eV, below which a response of third order depends strongly on the gap, and may not be converged. So the lines' areas are unsettled, and nothing that rests on them counts as a value.", "By the unsettled areas, the line of largest area, at 231 cm⁻¹ and of symmetry E, has an efficiency of 89570 × 10⁻⁹ per cm and steradian, and 79% of the area of all the transverse lines. Together, they have 112768 × 10⁻⁹ per cm and steradian.", "With a least direct gap of only 0.57 eV in r²SCAN, the Raman strengths are rough, and in our test a gap of 1.2 eV gave ZnO the wrong strongest line. They grow fast as a gap narrows, so any error in the gap shows in them, and a laser of 2.33 eV that is near the real gap, or above it, gives other strengths, by resonance.", "Polar modes are given at their transverse frequencies, with only the Raman area that is scattered within about 15 cm⁻¹ of those. Their longitudinal and oblique waves scatter at other frequencies, up to 1286 cm⁻¹, and are left out of the lines, the total and the shares.", "The remaining notes are on the crystal's structure and ground state.", "At its size, the gap in r²SCAN is typically 20 to 40% too narrow, by our tests, and can be under half the real one."]}, "run_times": {"this_property": ["r²SCAN DFPT Γ-point phonons, permittivity and Born charges with their ground state (4 atoms, 525 k-points, 1,029-point k-mesh for the density and further k-points of its own for the field's response): 33 s on 16 vCPUs (AMD EPYC).", "r²SCAN DFPT Raman tensors and χ⁽²⁾ with their ground state (4 atoms, 180 k-points, 800-point k-mesh for the density and further k-points of its own for the field's response): 8.1 min on 16 vCPUs (AMD EPYC).", "Together these used 2.3 vCPU-hours."]}}